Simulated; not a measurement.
{"formula": "Nb2IrSe6", "space_group": "C2/m", "property": "relaxed structure and formation energy", "method": {"name": "r²SCAN+rVV10", "program": "dft", "known_error": "On layered crystals in our tests, it missed measured formation enthalpies by 0.08 eV per atom and volumes by 1.9% on average. Its competing phases and elements may have used any of our builds. Put on one zero, their energies agreed within 0.13 meV per atom in nine of ten, but about one magnetic run in fifty ended in another state."}, "notes": ["A learned potential took the relaxation's first steps, and DFT finished it. No distortion of lower symmetry was looked for, except any that an order of spins or orbitals brings, so the crystal may be unstable against one.", "The values with spin–orbit coupling rest on a further run, with no atom moved. All the others leave it out.", "The hull is built from a list of measured and predicted phases of these elements, in the same method. Most of those were relaxed by a learned potential and then loosely by DFT, which in a few left the potential's cell as it was.", "In our tests the cohesive energies of 22 transition metals missed by 0.4 eV per atom on average, and a compound carries its elements' errors in proportion.", "The states at the Fermi level are averaged over about 0.1 eV.", "A label such as Se1 counts that element's sites, in the structure's order.", "The formation energy is relative to fcc Ir, bcc Nb and trigonal Se.", "Our list of phases has no other structure of this formula, so none was compared."], "values": {"formation_energy_eV_per_atom": -0.755, "energy_above_hull_meV_per_atom": 85, "cohesive_energy_eV_per_atom": 4.91, "band_gap_eV": 0.0, "states_at_fermi_level_per_eV_per_atom": 0.18, "unenhanced_sommerfeld_coefficient_mJ_per_K2_per_mol_of_atoms": 0.44, "density_g_per_cm3": 7.08, "volume_Å3_per_atom": 22.2, "magnetic_order": "none", "formation_energy_with_spin_orbit_eV_per_atom": -0.751, "band_gap_with_spin_orbit_eV": 0.0, "states_at_fermi_level_with_spin_orbit_per_eV_per_atom": 0.19, "dimensions_of_bonding": 2, "is_polar": false, "nearest_neighbours_Å": {"Nb–Se": 2.47, "Ir–Se": 2.53}, "neighbours": {"Ir": "6 Se (4 at 2.53 and 2 at 2.57 Å) and 4 Nb at 3.19 Å [IrSe₆ octahedron, angles 79 to 101°]", "Nb": "6 Se at 2.47 to 2.73 Å and 2 Ir at 3.19 Å [NbSe₆ octahedron, uneven bonds, angles 83 to 103°]", "Se1": "1 Ir at 2.57 Å and 2 Nb at 2.57 Å", "Se2": "3 Nb (2 at 2.62 and 1 at 2.73 Å)", "Se3": "1 Nb at 2.47 Å and 2 Ir at 2.53 Å"}, "shortest_distances_of_other_pairs_Å": {"Ir–Ir": 3.53, "Nb–Nb": 3.53}, "lowest_mixture_of_other_formulas": [{"formula": "NbIrSe4", "space_group": "Pmn2_1", "share_of_atoms": 0.667, "formation_energy_eV_per_atom": -0.757, "structure_is_by_analogy": true}, {"formula": "NbSe2", "space_group": "P6_3/mmc", "share_of_atoms": 0.333, "formation_energy_eV_per_atom": -1.009, "structure_is_from": "the Materials Project"}], "energy_above_that_mixture_meV_per_atom": 85}, "structure": {"cell": {"a": 12.918, "b": 3.533, "c": 10.111, "beta": 119.98}, "sites": [["Ir", "2a", 0, 0, 0], ["Nb", "4i", 0.3499, 0, 0.7004], ["Se", "4i", 0.011, 0, 0.7532], ["Se", "4i", 0.3229, 0, 0.415], ["Se", "4i", 0.3421, 0, 0.9398]], "relaxed_in": "r²SCAN+rVV10", "before_relaxation": {"source": "a calculated one from the Alexandria database", "space_group": "C2/m", "cell": {"a": 13.713, "b": 3.549, "c": 10.436, "beta": 122.3}, "sites": [["Ir", "2a", 0, 0, 0], ["Nb", "4i", 0.3517, 0, 0.7025], ["Se", "4i", 0.0071, 0, 0.7568], ["Se", "4i", 0.3174, 0, 0.4183], ["Se", "4i", 0.3468, 0, 0.938]]}}, "notes_on_the_results": {"notes": ["Through its 6 Se, Ir shares edges with 2 Ir and 4 Nb. Through its 6 Se, Nb shares edges with 2 Ir and 4 Nb.", "The strongest bonds, judged by their lengths, form layers, and the shortest contact between those is Se–Se at 3.63 Å.", "No lower state came from starting with parallel spins."]}, "run_times": {"relaxation_and_ground_state": ["The learned potential PET-MAD, first guess at the structure, which DFT may not use (9 atoms): 16 s on 4 vCPUs (AMD EPYC).", "r²SCAN+rVV10 single point, 2 runs (9 atoms): 19 s (180 k-points, light settings) and 23 s (54 k-points, spin-polarised) on 4 vCPUs (Intel Xeon).", "r²SCAN+rVV10 single point, 2 runs (9 atoms, 180 k-points, spin-polarised, light settings): 6 to 8 s each on 16 vCPUs (AMD EPYC).", "r²SCAN+rVV10 relaxation, 2 runs (9 atoms): 9 s (450 k-points, 2 steps) and 16 s (225 k-points, 10 steps) on 16 vCPUs (AMD EPYC).", "r²SCAN+rVV10 single point with band energies (9 atoms, 240 k-points, bands at 314 k-points): 14 s on 16 vCPUs (AMD EPYC).", "r²SCAN+rVV10 single point with density of states (9 atoms, 108 k-points, 864-point k-mesh for the density of states): 16 s on 16 vCPUs (AMD EPYC).", "r²SCAN+rVV10+SOC single point with density of states (9 atoms, 108 k-points, 864-point k-mesh for the density of states): 28 s on 16 vCPUs (AMD EPYC).", "Together these used 30 vCPU-minutes."]}}